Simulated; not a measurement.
{"formula": "ScAg5Zn6", "space_group": "Immm", "property": "orbital make-up of the electronic states", "method": {"name": "r²SCAN, with Löwdin's projections of the states", "program": "our DFT code", "known_error": "In our tests on 61 crystals, our DFT code and VASP agreed within 0.05 eV on a centre and 1 point on a share nine times in ten, but another choice of orbitals often changes a share by 10 to 60% of itself, and typically moves a centre by 0.1 eV, or by 0.3 for an early metal's d and 0.7 for a metal's p."}, "notes": ["Our DFT code projects the states on free atoms' orbitals, made orthogonal by Löwdin's method, and our own script averages over energy, so counts and shares are approximate.", "A shell's centre is the mean energy of the middle 80% of its filled states, over all its element's atoms, and its marks are the means around their 10% and 90% points. Its count includes its share of the bonds, so a formally empty shell has one too.", "In our tests against measurement (in arXiv:1505.05245 and arXiv:2007.11150), r²SCAN put the d states of Zn and Cd 1.6 to 3.2 eV too high.", "Energies are from the Fermi level, and states are counted down to −12 eV, or −17 for Sc 3d and Zn 3d. A shell may have gaps between its marks, so its centre is a mean and needn't be a level. Weight in a distant band can pull a mark far out, and the centre too.", "Densities of states are of both spins, and are converged to about 5%, except beside narrow peaks and in dips. Those at the Fermi level are averaged over about 0.1 eV, so beside a steep edge they take in its tail.", "The d shell of Sc is wide enough to take in part of the neighbours' states, so its weight in the filled states and at the Fermi level can be too high."], "caution": "Some of these results are doubtful; see the notes after them.", "values": {"filled_shells": {"Sc 3d": {"electrons_per_atom": 2.3, "centre_eV": -1.91, "lower_mark_eV": -6.2, "upper_mark_eV": -0.2}, "Ag 4d": {"electrons_per_atom": 9.8, "centre_eV": -5.45, "lower_mark_eV": -6.8, "upper_mark_eV": -4.4}, "Zn 3d": {"electrons_per_atom": 10.0, "centre_eV": -7.77, "lower_mark_eV": -8.1, "upper_mark_eV": -7.1}}, "states_at_the_fermi_level_per_eV_per_atom": 0.33, "mean_states_per_eV_per_atom_in_ranges_from_the_fermi_level": {"−1.5 to 0 eV": 0.3, "−0.3 to 0 eV": 0.32, "0 to 0.3 eV": 0.31, "0 to 1.5 eV": 0.38}, "shares_at_the_fermi_level_percent": {"Sc 3d": 28, "Ag 4d": 6, "Zn 3d": 1, "the rest": 65}, "states_at_the_fermi_level_per_eV_per_atom_of_its_element": {"Sc 3d": 1.13, "Ag 4d": 0.05, "Zn 3d": 0.006}}, "structure": {"cell": {"a": 4.238, "b": 7.571, "c": 11.982}, "sites": [["Sc", "2a", 0, 0, 0], ["Ag", "2d", 0.5, 0, 0.5], ["Ag", "4i", 0, 0, 0.3224], ["Ag", "4j", 0.5, 0, 0.1606], ["Zn", "4h", 0, 0.2337, 0.5], ["Zn", "8l", 0, 0.2641, 0.1682]], "relaxed_in": "r²SCAN", "starting_structure": "a calculated one from the Alexandria database"}, "ground_state": {"method": "r²SCAN", "program": "our DFT code", "energy_above_hull_meV_per_atom": 68, "magnetic_order": "none"}, "notes_on_the_results": {"notes": ["Within 1.5 eV of the Fermi level the density of states, per eV and atom and averaged over about 0.1 eV, is highest (0.54) at +1.15 eV. Within 1.5 eV of the Fermi level it is lowest (0.26) at −1.30 eV.", "The rest of the states lies in shells that aren't named, such as most elements' outer s, or in no orbital, as between the atoms. At the Fermi level it is so large that the named shells are a poor description. Most metals' empty p shells aren't projected on, so their neighbours' counts and shares take in part of that weight."]}, "run_times": {"this_property": ["Our DFT code, r²SCAN single point with density of states (12 atoms, 10×10×10 k-mesh, 18×18×18 k-mesh for the density of states): 94 s on 16 vCPUs (AMD EPYC)."]}}